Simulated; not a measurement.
{"formula": "GaAlSb2", "space_group": "I-42d", "property": "lattice thermal conductivity", "of": {"temperature_K": 600}, "method": {"name": "the phonons' Boltzmann equation with three-phonon, four-phonon and isotope scattering, and wave-like tunnelling between branches, on forces from r²SCAN+rVV10", "program": "The DFT code, phono3py 4.13 and FourPhonon 1.3, with our own scripts for the force constants", "known_error": "In our test of r²SCAN near 300 K on 44 crystals that are bonded in three dimensions, it lay typically 13% above single crystals' measured values and 50% above polycrystals', and one in ten was off by a factor of 2."}, "notes": ["Ga and Al are ordered here on sites with like surroundings, over which a real sample may mix them at random. The conductivity is the ordered model's. Scattering by disorder is left out, so the disordered alloy's may be several times lower, above all where it mixes unlike masses.", "The conductivity is a mean over directions, for the perfect lattice as it is at 0 K, whether or not that survives to this temperature.", "The force constants were fitted to the forces in 140 randomly displaced supercells, with Born charges found by perturbation theory with r²SCAN.", "The strongest bonds set the cubic forces' share, which says little of a loosely held atom.", "The carriers' medians are weighted by the heat that each mode carries, and that of the free path needn't be the product of the other two. These medians follow whichever modes still carry the heat, so more scattering can raise them.", "Branches are counted from the lowest at each wavevector.", "The phonons' mesh has 1,210 wavevectors, and a listed mode's share of the heat is that of all its equivalent wavevectors together. The modes nearest Γ also stand for the longer waves that the mesh misses, so their shares, and those of the lowest frequencies, depend on the mesh. The four-phonon rates are sampled at random, so the lifetime and share of a mode that is scattered mostly that way can be far off.", "Tunnelling between branches is in the conductivity, and is left out of the shares of the heat and of the medians. Tunnelling isn't calculated again for any figure in grains, with one isotope or without four-phonon scattering.", "The grains' walls are taken to scatter every phonon.", "Wavevectors q are in the reciprocal axes of the conventional cell.", "The values leave out spin–orbit coupling.", "The remaining notes are on the crystal's structure and ground state.", "Without spin–orbit coupling, a narrow gap in r²SCAN+rVV10 of a compound of Sb, Te, Hg or Tl can be too wide as well as too narrow.", "With spin–orbit coupling a gap in r²SCAN+rVV10 is usually too narrow, so it needn't be nearer the real one than the gap without."], "values": {"conductivity_W_per_m_K": 17, "conductivity_by_axis_W_per_m_K": {"a": 18, "b": 18, "c": 17}, "isotopically_pure_conductivity_W_per_m_K": 18, "conductivity_in_100_nm_grains_W_per_m_K": 5.1, "lattice_thermal_diffusivity_mm2_per_s": 12, "isochoric_heat_capacity_MJ_per_m3_K": 1.41, "heat_carriers": {"median_free_path_nm": 560, "median_speed_km_per_s": 2.4, "median_lifetime_ps": 200, "percent_of_heat_capacity_that_carries_half_the_heat": 0.53}, "frequency_below_which_heat_is_carried_cm-1": {"50%": 33, "90%": 75}, "percent_of_heat_by_frequency_cm-1": {"0 to 30": 35, "30 to 40": 28, "40 to 50": 18, "50 to 60": 5, "60 to 70": 2, "70 to 80": 3, "80 to 90": 3, "90 to 100": 2, "over 100": 4}, "percent_of_heat_by_branch": {"1": 27, "2": 34, "3": 26, "4": 1, "5": 1, "6": 2, "7 to 24": 9}, "modes_that_carry_the_most_heat": [{"branch": 3, "at": "q = (1/11, 0, 1/5)", "equivalent_wavevectors": 8, "frequency_cm-1": 34, "speed_km_per_s": 4.4, "lifetime_ps": 290, "percent_of_heat": 6.0}, {"branch": 3, "at": "q = (1/11, 0, 0)", "equivalent_wavevectors": 4, "frequency_cm-1": 21, "speed_km_per_s": 4.2, "lifetime_ps": 450, "percent_of_heat": 4.8}, {"branch": 3, "at": "q = (1/11, 1/11, 0)", "equivalent_wavevectors": 4, "frequency_cm-1": 32, "speed_km_per_s": 4.4, "lifetime_ps": 390, "percent_of_heat": 3.9}, {"branch": 2, "at": "q = (1/11, 0, 1/5)", "equivalent_wavevectors": 8, "frequency_cm-1": 21, "speed_km_per_s": 2.8, "lifetime_ps": 370, "percent_of_heat": 3.3}, {"branch": 3, "at": "q = (1/11, 1/11, 1/5)", "equivalent_wavevectors": 8, "frequency_cm-1": 42, "speed_km_per_s": 4.6, "lifetime_ps": 150, "percent_of_heat": 3.1}, {"branch": 3, "at": "q = (0, 0, 1/5)", "equivalent_wavevectors": 2, "frequency_cm-1": 23, "speed_km_per_s": 4.2, "lifetime_ps": 360, "percent_of_heat": 2.2}, {"branch": 2, "at": "q = (2/11, 1/11, 1/5)", "equivalent_wavevectors": 16, "frequency_cm-1": 29, "speed_km_per_s": 2.1, "lifetime_ps": 280, "percent_of_heat": 2.1}, {"branch": 2, "at": "q = (1/11, 1/11, 1/5)", "equivalent_wavevectors": 8, "frequency_cm-1": 20, "speed_km_per_s": 2.2, "lifetime_ps": 430, "percent_of_heat": 1.9}], "heat_capacity_weighted_anharmonic_linewidth_percent_of_frequency": 1.2, "cubic_forces_at_classical_thermal_displacements_percent_of_harmonic": 24, "four_phonon_percent_of_heat_carrying_phonons_scattering": 31, "tunnelling_percent_of_conductivity": 1}, "structure": {"cell": {"a": 6.141, "c": 12.228}, "sites": [["Ga", "4a", 0, 0, 0], ["Al", "4b", 0, 0, 0.5], ["Sb", "8d", 0.2476, 0.25, 0.125]], "relaxed_in": "r²SCAN+rVV10", "starting_structure": "a calculated one from the Alexandria database"}, "ground_state": {"method": "r²SCAN+rVV10", "program": "dft", "energy_above_hull_meV_per_atom": 3, "magnetic_order": "none"}, "notes_on_the_results": {"notes": ["The conductivity would be 53% higher without four-phonon scattering, and 1% higher in the relaxation-time approximation.", "Our own correction for the longest sound waves, which phono3py's mesh samples poorly, gives 14% of the conductivity.", "A separate calculation of its harmonic spectrum, by frozen waves, found no imaginary mode at its own wavevectors."]}, "run_times": {"this_property": ["Drawing of randomly displaced supercells: 1 s on 4 vCPUs (AMD EPYC).", "r²SCAN+rVV10 single point, 128 runs: from 5 s (24 atoms, 12 k-points) to 18 s (40 atoms, 16 k-points) on 16 vCPUs (AMD EPYC), summing to 20 min.", "r²SCAN+rVV10 single point, 16 runs (24 atoms, 9 k-points): 12 to 17 s each on 4 vCPUs (AMD EPYC), summing to 3.7 min.", "r²SCAN DFPT permittivity and Born charges with their ground state (8 atoms, 5×5×5 k-mesh, 9×9×9 k-mesh for the density and further k-points of its own for the field's response): 66 s on 16 vCPUs (AMD EPYC).", "phono3py and FourPhonon, phonon Boltzmann transport with three-phonon scattering and randomly sampled four-phonon processes, after a fit of force constants to given forces (8 atoms, 1,210 three-phonon q-points): 4.1 min on 16 vCPUs (AMD EPYC).", "Together these used 7.1 vCPU-hours."]}}